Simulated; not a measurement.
{"formula": "AgZn2WO6", "space_group": "P2_1/c", "property": "altermagnetism and spin splitting", "method": {"name": "r²SCAN", "program": "dft", "known_error": "Its classing of a given order agreed with a second analysis for all 137 antiferromagnets in our tests, so it is as sure as the calculated order and structure."}, "notes": ["The values leave out spin–orbit coupling.", "The remaining notes are on the crystal's structure and ground state.", "r²SCAN can choose the wrong magnetic order, or give one to a crystal that really has none."], "caution": "The crystal's structure or ground state is in some doubt; see the notes after the results.", "structure": {"cell": {"a": 5.199, "b": 5.17, "c": 9.697, "beta": 119.71}, "sites": [["Ag", "2a", 0, 0, 0], ["Zn", "4e", 0.2158, 0.0154, 0.7372], ["W", "2d", 0.5, 0, 0.5], ["O", "4e", 0.1715, 0.1302, 0.3004], ["O", "4e", 0.2318, 0.6579, 0.0542], ["O", "4e", 0.467, 0.1957, 0.1015]], "relaxed_in": "r²SCAN", "starting_structure": "a calculated one from the Materials Project"}, "values": {"is_altermagnet": false, "largest_spin_moment_within_a_sphere_μB": 0.38, "best_other_order_less_best_altermagnet_meV_per_magnetic_atom": -26}, "ground_state": {"method": "r²SCAN", "program": "dft", "energy_above_hull_meV_per_atom": 105, "magnetic_order": "antiferromagnetic"}, "notes_on_the_results": {"notes": ["In the calculated order, spins are parallel out to 5.17 Å, and opposed in all of the Ag–Ag pairs at 5.20 Å and in all at 5.49 Å. The real crystal's pattern can be another.", "It isn't an altermagnet, since a translation takes one spin's atoms to the other's, which makes the two spins' bands the same at every k-point. Of the orders that were searched, the best altermagnet lies 26 meV per Ag higher. That compares the best order of each sort on the structure and k-points of the search's rougher runs, and so leaves out what each gains by relaxing.", "The remaining notes are on the crystal's structure and ground state.", "Another structure of this formula, one from the Materials Project in space group C2/m, lies 15 meV per atom below the crystal.", "Without a U, the gap in r²SCAN of a compound with moments on an open d shell can be several times too narrow."]}}